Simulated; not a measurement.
{"formula": "Ca4Bi2O", "space_group": "I4/mmm", "property": "barrier to an ion's migration", "of": {"ion": "Ca", "charge": 2, "mechanism": "vacancy", "path": "the easiest"}, "method": {"name": "r²SCAN+rVV10 in a supercell, on paths from nudged elastic bands in the learned potential PET-MAD", "program": "The DFT code, with UPET 0.3.1 and ASE 3.30 for the paths", "known_error": "For doubly charged ions in crystals without moments we have compared only four barriers with measurements, which plain r²SCAN missed by 0.1 to 0.3 eV, three of them too low."}, "notes": ["The barrier is the least energy, above the lowest form of one isolated vacancy, at which the hops that were found join into an endless path. The energy to make the vacancy, its binding to other defects, and zero-point motion are left out.", "The supercell has 63 atoms and repeats every 12.9 Å, with the crystal's lattice held. The vacancy is made by removing Ca²⁺, against a uniform background charge, so no polaron goes with it.", "The potential's own values, the neighbours at the saddle and the size corrections come from structures that the learned potential PET-MAD relaxed and DFT didn't. The potential was trained on r²SCAN, and has no notion of charge.", "Each energy has its own size correction, for the strain between the defect and its periodic copies, which the potential finds in a cell of 252 atoms.", "An element's sites are numbered in the order in which the structure lists them.", "Fixed settings of the search for hops, unless a run says otherwise: BFGS relaxes the defect's forms to 0.015 eV/Å or for 150 steps, whichever comes first. A band starts with 5 to 9 images between its ends, and has springs of 1 eV/Å² and the improved tangent. FIRE moves it to 0.3 eV/Å or for 25 steps, and then, with its top image climbing and looser limits for the others, to 0.04 eV/Å or for 80 steps. A band that passes a resting place is split there. A top image that hasn't settled is then moved on its own, by BFGS. A hop is given up if its ends relax to other places, if over 0.12 eV/Å is left on its top image, or if an atom jumps over 2.2 Å between images. In a larger cell BFGS relaxes each form and saddle to 0.01 eV/Å or for 110 steps, with a saddle kept from moving along its band. Any band still running 120 minutes into the search is stopped, and so is any relaxation at 180 minutes.", "Fixed settings of DFT's correction of a hop: it takes up to 10 quasi-Newton steps, which start from the potential's force constants and move no atom over 0.2 Å. They end once the next is predicted to change the energy by under 0.02 eV, or 0.06 after the last that is allowed, and that change is added. A saddle whose first forces reach 0.15 eV/Å (rms) is also tested by a step off it.", "The values leave out spin–orbit coupling.", "The remaining notes are on the crystal's structure and ground state.", "Without spin–orbit coupling, the gap in r²SCAN+rVV10 of a compound of Pb, Bi or Po can be far wider than the real one, as it is in PbTe and Bi₂Te₃.", "With spin–orbit coupling a gap in r²SCAN+rVV10 is usually too narrow, so it needn't be nearer the real one than the gap without."], "caution": "Some of these results are doubtful; see the notes after them.", "values": {"barrier_eV": 0.96, "path_crosses_the_crystal": "in the ab plane", "hops_calculated_in_DFT": [{"between": "Ca1 and Ca1", "length_Å": 3.33, "direction": "along ⟨110⟩", "saddle_above_the_lowest_form_eV": 0.96}], "neighbours_of_the_moving_ion": {"at_the_limiting_saddle": "1 O at 2.08 Å and 2 Bi at 3.02 Å", "nearest_other_atom_there": "Ca at 3.33 Å", "nearest_O_there_had_they_not_moved": "1.73 Å", "nearest_O_when_it_is_on_its_lattice_site": "2 at 2.36 Å"}, "size_correction_in_the_barrier_eV": 0.0, "by_the_learned_potential_alone": {"barrier_eV": 0.94, "energies_along_the_limiting_hop_without_size_correction_eV": [0.0, 0.23, 0.72, 0.94, 0.72, 0.23, 0.0], "limiting_hop_bows_by_Å": 0.0}}, "structure": {"cell": {"a": 4.716, "c": 16.418}, "sites": [["Ca", "4c", 0, 0.5, 0], ["Ca", "4e", 0, 0, 0.1631], ["Bi", "4e", 0, 0, 0.3594], ["O", "2a", 0, 0, 0]], "relaxed_in": "r²SCAN+rVV10", "starting_structure": "a calculated one from the Materials Project"}, "ground_state": {"method": "r²SCAN+rVV10", "program": "dft", "energy_above_hull_meV_per_atom": 0, "magnetic_order": "none"}, "notes_on_the_results": {"notes": ["As the potential relaxes it, without DFT, the vacancy is lowest at Ca1. It is 0.40 eV higher at Ca2.", "For the vacancy and the saddle, DFT's energy is that of a structure which the potential relaxed and DFT didn't, since DFT's forces on it were already small.", "On the potential's vacancy and saddle, r²SCAN+rVV10 found forces of 0.04 eV/Å (rms), so small that the energy to be gained by relaxing was only estimated.", "Joining hops into one network in all three directions takes 1.39 eV, by a calculation that rests partly on structures which only the potential relaxed.", "In the supercell the potential has 0.94 eV for the saddle that limits its own easiest path, and on the same structures, with no atom moved, a second potential, PET-OMat, has 0.97 eV.", "The search follows a limited number of forms and hops, and can miss a lower path. Of 8 candidate hops, 4 were followed to a saddle."]}, "run_times": {"this_property": ["The learned potential PET-MAD, relaxations and nudged elastic bands for a vacancy's hops (62 atoms, at least 4 paths, minima and saddles relaxed again with 251 atoms): 91 s on 16 vCPUs (Intel Xeon).", "The learned potential PET-MAD, finite-difference Hessian to precondition DFT's steps, 2 runs (62 atoms): 56 to 57 s each on 4 vCPUs (AMD EPYC).", "r²SCAN+rVV10 single point, 2 runs (62 atoms, 1 k-point, charged cell): 3.7 to 4.6 min each on 4 vCPUs (AMD EPYC).", "Together these used 65 vCPU-minutes."]}}